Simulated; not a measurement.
{"formula": "C12H4Br4O2", "space_group": "P2_1/c", "property": "Bader charges", "method": {"name": "r²SCAN+rVV10, with Bader's analysis of the density", "program": "our DFT code", "known_error": "In our tests on over 100 crystals, our DFT code's and VASP's mean charges of an element differed by 0.01 e in the median, and by about 0.3 e at most, in perchlorates, where our DFT code's match a calculation with all the electrons."}, "notes": ["Sites are numbered by element in the order of the structure's list, and are given only where an element's atoms differ by 0.05 e or more.", "A Bader charge is not an oxidation state: in a salt it's usually smaller, and in an alloy it also counts how the atoms share the space.", "Our own script averages the atoms' charges, and gives any maximum of the density on a bond between two like atoms of a non-metal or metalloid to those atoms."], "caution": "The crystal's structure or ground state is in some doubt; see the notes after the results.", "structure": {"cell": {"a": 4.842, "b": 10.615, "c": 12.567, "beta": 104.23}, "sites": [["C", "4e", 0.0252, 0.0338, 0.3545], ["C", "4e", 0.0571, 0.5417, 0.0436], ["C", "4e", 0.0717, 0.618, 0.2268], ["C", "4e", 0.2556, 0.6385, 0.0325], ["C", "4e", 0.2688, 0.7207, 0.2189], ["C", "4e", 0.3548, 0.7216, 0.1147], ["H", "4e", 0.1685, 0.5394, 0.8414], ["H", "4e", 0.3222, 0.6492, 0.957], ["O", "4e", 0.3532, 0.7015, 0.7916], ["Br", "4e", 0.056, 0.1113, 0.1436], ["Br", "4e", 0.3947, 0.1486, 0.9015]], "relaxed_in": "r²SCAN+rVV10", "starting_structure": "a measured one from the Crystallography Open Database"}, "values": {"mean_charges_e": {"C": 0.15, "H": 0.14, "O": -1.17, "Br": -0.01}, "charges_of_unlike_sites_e": {"C1": 0.04, "C2": 0.02, "C3": -0.12, "C4": 0.03, "C5": 1.06, "C6": -0.12}, "mean_basin_volumes_Å3": {"C": 10.0, "H": 4.9, "O": 17.7, "Br": 34.1}}, "ground_state": {"method": "r²SCAN+rVV10", "program": "our DFT code", "energy_above_hull_meV_per_atom": 312, "magnetic_order": "none"}, "notes_on_the_results": {"notes": ["The remaining notes are on the crystal's structure and ground state.", "In our tests on crystals of molecules, so narrow a gap in r²SCAN+rVV10 was typically 25 to 40% narrower than HSE06's, which may itself be too narrow."]}, "run_times": {"this_property": ["Our DFT code, r²SCAN+rVV10 single point with Bader charges (44 atoms, 72 k-points): 25 s on 16 vCPUs (AMD EPYC)."]}}